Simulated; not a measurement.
{"material": "amorphous In₅₀Ga₂₈Zr₂₂ oxide", "family": "amorphous oxide semiconductors", "design": {"base": "In", "second": "Ga", "second_percent": 28, "third": "Zr", "third_percent": 22, "fourth": null, "fourth_percent": 0}, "nominal_atomic_percent": {"Ga": 10.73, "In": 19.16, "O": 61.69, "Zr": 8.43}, "method": "One cell of this glass, which learned potentials quenched from the melt and DFT then relaxed. One cell's values scatter about the glass's. Springs kept the hot anions from pairing. So fast a quench leaves more disorder than a real glass has, and the composition may really crystallise or unmix. VASP then calculated the cells in r²SCAN+rVV10 at one k-point, without spin. A cell counts as relaxed if no force is over 0.15 eV/Å. A learned potential proposes how the ions follow a strain or a field, and directions in which it slides are pinned. That can leave one cell's modulus a fifth too high. The moduli are Voigt's averages, an upper bound. Neighbours are counted within 1.32 times the cation's usual distance to its three nearest anions, and their means are over the cations. The mean bond length averages each kind of bond's median. The formation energy is from the elements' crystals and molecules, whose runs had their own cutoff and k-meshes, with no correction. The electrons' responses are plain r²SCAN's. The spectrum is of independent electrons on a finer mesh, with the empty bands raised by HSE06's shift. Tauc's line is fitted where α is 30,000 to 200,000 per cm, and no gap is given where it ends well below the cells' lowest transitions. The index is at 633 nm, from ε∞ in a finite field, with that spectrum's dispersion.", "check_against_measurements": {"summary": "Against measurements on dense films and bulk glasses of oxides and oxynitrides, this method's mean error, and its root-mean-square error in a change, were: density 1% low and 5% (45 cases); Young's modulus 18% low and 21% (29 cases); index 1% high and 3% (34 cases); dielectric constant κ 3% low and 37% (76 cases); Tauc gap 13% low and 23% (31 cases, and 1 with no value). Over amorphous materials of all sorts, they were 1% high and 2% for 50 bond lengths, and 1% high and 13% for 53 coordination numbers. No formation energy or thermal conductivity was compared.", "properties": {"density": {"bar": "met", "least_change_taken_as_resolved": "12%"}, "Young's modulus": {"bar": "missed, with an error in a change of 21% (23% among films), against a bar of 11% and 64% for predicting no change", "least_change_taken_as_resolved": "26%"}, "refractive index": {"bar": "missed, with an error in a change of 4.1% among films, against a bar of 3.5% and 19% for predicting no change", "least_change_taken_as_resolved": "7%"}, "dielectric constant κ": {"bar": "missed, with an error in a change of 37% (45% among films), against a bar of 15% and 90% for predicting no change", "least_change_taken_as_resolved": "57%"}, "mean bond length": {"bar": "missed, with an error in a change of 2.7% among films, against a bar of 2% and 22% for predicting no change", "least_change_taken_as_resolved": "4%"}, "mean coordination number": {"bar": "missed, with an error in a change of 13% (15% among films), against a bar of 10% and 69% for predicting no change", "least_change_taken_as_resolved": "17%"}}}, "atoms_in_the_cell": {"Ga": 11, "In": 19, "O": 61, "Zr": 8}, "density_g_per_cm3": 6.376, "youngs_modulus_gpa": 135.058, "mean_coordination": 5.711, "mean_bond_length_angstrom": 2.098, "formation_energy_ev_per_atom": -2.318, "static_dielectric_constant": 18.726, "refractive_index": 2.076, "bulk_modulus_gpa": 130.271, "shear_modulus_gpa": 50.881, "electronic_dielectric_constant": 4.155, "hse06_gap_between_levels_at_gamma_ev": 3.46, "failures": [], "structure_from_the_learned_potential": {"cubic_cell_side_angstrom": 10.723, "positions_angstrom": {"Ga": [[2.676, 3.949, 10.673], [0.393, 10.517, 5.711], [8.56, 9.395, 5.344], [6.191, 1.096, 4.812], [3.086, 9.621, 7.857], [4.361, 9.0, 3.951], [6.588, 2.455, 1.972], [10.408, 3.494, 0.569], [8.566, 6.238, 0.214], [6.03, 8.605, 6.566], [3.277, 0.964, 5.512]], "In": [[3.575, 6.505, 8.408], [1.468, 0.318, 2.495], [9.959, 8.59, 2.39], [10.346, 5.177, 8.62], [1.284, 1.678, 8.49], [3.828, 8.627, 0.854], [10.007, 5.186, 4.142], [6.733, 4.136, 4.421], [6.457, 0.541, 7.855], [1.187, 5.942, 1.699], [0.853, 8.358, 10.185], [6.56, 10.372, 1.511], [9.225, 8.499, 8.133], [1.615, 3.999, 6.03], [3.358, 3.108, 2.984], [7.097, 5.806, 7.443], [7.232, 3.022, 9.791], [1.278, 7.72, 5.104], [6.31, 8.362, 9.551]], "O": [[8.789, 4.609, 7.253], [0.374, 3.502, 7.707], [2.753, 8.277, 9.076], [3.105, 7.682, 3.823], [6.965, 10.298, 5.885], [0.227, 6.944, 3.347], [7.979, 3.405, 2.81], [10.294, 1.314, 2.069], [7.949, 6.917, 9.309], [5.377, 1.751, 9.216], [0.353, 9.793, 1.105], [7.222, 6.432, 1.453], [5.291, 1.305, 1.364], [5.534, 7.852, 4.946], [3.011, 7.349, 6.404], [5.289, 5.781, 3.176], [3.166, 4.853, 1.668], [10.244, 8.9, 6.216], [5.22, 9.908, 10.531], [7.665, 2.431, 5.37], [0.805, 9.641, 3.999], [2.154, 7.477, 0.825], [0.047, 7.138, 8.631], [2.622, 0.179, 9.127], [6.148, 4.168, 8.394], [4.553, 0.0, 4.499], [7.6, 9.76, 8.783], [6.116, 3.846, 0.724], [2.678, 2.283, 6.69], [2.29, 1.588, 3.995], [3.008, 2.713, 9.291], [0.974, 4.681, 10.466], [10.706, 4.281, 2.235], [10.663, 1.996, 10.22], [5.37, 2.754, 3.6], [5.174, 1.744, 6.384], [10.226, 3.172, 4.885], [5.54, 7.214, 7.878], [3.066, 10.452, 1.35], [8.038, 5.801, 4.266], [3.379, 4.841, 7.118], [8.39, 9.553, 1.065], [7.244, 0.84, 3.221], [7.889, 1.581, 0.517], [9.432, 0.345, 4.882], [8.091, 1.866, 8.225], [5.466, 8.753, 2.443], [10.093, 7.081, 0.782], [8.326, 8.567, 3.713], [10.687, 1.078, 7.0], [2.264, 10.237, 6.273], [8.988, 4.452, 10.352], [0.525, 5.776, 5.748], [2.709, 2.371, 1.083], [2.862, 4.587, 4.42], [3.949, 5.085, 9.925], [10.337, 9.864, 9.342], [7.799, 7.898, 6.583], [5.103, 7.206, 0.03], [4.909, 9.755, 7.525], [5.734, 5.187, 5.87]], "Zr": [[9.246, 2.608, 6.768], [4.457, 3.18, 7.814], [6.88, 7.155, 3.299], [3.892, 1.053, 10.615], [9.572, 0.299, 0.154], [9.135, 1.895, 3.591], [4.042, 6.09, 5.126], [5.093, 5.5, 1.039]]}}, "structure_relaxed_by_dft": {"cubic_cell_side_angstrom": 10.662, "positions_angstrom": {"Ga": [[2.628, 3.865, 10.645], [0.385, 10.518, 5.471], [8.5, 9.359, 5.227], [6.148, 1.108, 4.819], [3.084, 9.372, 7.686], [4.306, 8.94, 3.938], [6.472, 2.407, 2.005], [10.335, 3.23, 0.76], [8.575, 6.101, 0.317], [6.032, 8.551, 6.579], [3.148, 0.904, 5.396]], "In": [[3.714, 6.487, 8.473], [1.367, 0.468, 2.209], [9.974, 8.615, 2.364], [10.348, 5.053, 8.763], [1.239, 1.545, 8.43], [3.799, 8.561, 0.629], [9.957, 5.251, 4.206], [6.662, 4.147, 4.431], [6.425, 0.518, 7.84], [1.161, 5.912, 1.747], [0.853, 8.342, 10.151], [6.459, 10.318, 1.564], [9.343, 8.288, 7.926], [1.589, 3.967, 6.029], [3.32, 3.069, 2.997], [7.099, 5.785, 7.473], [7.183, 3.032, 9.789], [1.283, 7.741, 5.113], [6.625, 8.342, 9.778]], "O": [[8.789, 4.586, 7.334], [0.414, 3.436, 7.715], [2.83, 8.23, 9.192], [3.067, 7.589, 3.942], [6.965, 10.263, 5.851], [0.207, 6.994, 3.394], [7.861, 3.429, 2.791], [10.348, 1.779, 2.064], [8.075, 6.808, 9.283], [5.384, 1.771, 9.185], [10.657, 9.94, 0.925], [7.173, 6.343, 1.481], [5.121, 1.274, 1.425], [5.515, 7.823, 4.944], [3.088, 7.502, 6.573], [5.242, 5.729, 3.238], [3.111, 4.79, 1.717], [10.236, 8.846, 6.007], [5.242, 9.885, 10.391], [7.674, 2.464, 5.376], [0.813, 9.688, 3.736], [2.053, 7.561, 1.012], [0.207, 7.0, 8.595], [2.691, 0.134, 8.889], [6.105, 4.189, 8.414], [4.518, 0.019, 4.473], [7.779, 9.772, 8.725], [5.991, 3.792, 0.761], [2.728, 2.249, 6.597], [2.185, 1.559, 3.912], [2.98, 2.668, 9.225], [0.898, 4.507, 10.528], [10.536, 4.404, 2.317], [10.486, 1.807, 10.082], [5.308, 2.724, 3.669], [5.301, 1.811, 6.419], [10.193, 3.213, 4.932], [5.66, 7.266, 7.972], [2.897, 10.329, 1.106], [7.977, 5.821, 4.328], [3.376, 4.872, 7.116], [8.041, 9.301, 0.693], [7.184, 0.863, 3.201], [7.753, 1.495, 0.518], [9.368, 0.33, 4.673], [8.15, 1.761, 8.327], [5.348, 8.668, 2.404], [10.063, 7.061, 0.796], [8.231, 8.604, 3.551], [10.622, 1.079, 6.832], [2.185, 10.084, 6.111], [8.931, 4.307, 10.425], [0.592, 5.803, 5.774], [2.595, 2.283, 1.091], [2.885, 4.551, 4.461], [3.865, 5.075, 9.977], [10.427, 9.731, 8.998], [7.828, 7.855, 6.496], [5.162, 7.13, 10.659], [4.88, 9.756, 7.381], [5.713, 5.188, 5.921]], "Zr": [[9.2, 2.624, 6.796], [4.447, 3.145, 7.749], [6.828, 7.127, 3.305], [3.851, 1.011, 10.471], [9.158, 0.164, 10.252], [9.089, 2.013, 3.591], [4.0, 6.065, 5.213], [5.037, 5.465, 1.096]]}}, "run_times": ["melt and quench on the learned potential PET-MAD-S 1.6 (with VASP's single points, to correct its pressure), 6 runs (99 to 102 atoms): 2,902 to 4,766 s each on 16 vCPUs (AMD EPYC).", "r²SCAN+rVV10 relaxation in VASP, 6 runs (99 to 102 atoms): 2,574 to 8,181 s each on 16 vCPUs (AMD EPYC, Intel Xeon).", "r²SCAN response to a field in VASP, 4 runs (99 to 102 atoms): 1,965 to 3,353 s each on 16 vCPUs (AMD EPYC).", "r²SCAN+rVV10 force constants in VASP, 4 runs (99 to 102 atoms): 1,801 to 3,160 s each on 16 vCPUs (AMD EPYC).", "r²SCAN+rVV10 elastic constants in VASP, 6 runs (99 to 102 atoms): 2,610 to 3,713 s each on 16 vCPUs (AMD EPYC).", "HSE06 levels in VASP, 4 runs (99 to 102 atoms): 355 to 460 s each on 16 vCPUs (AMD EPYC).", "r²SCAN optical spectrum in VASP, 4 runs (99 to 102 atoms): 1,709 to 4,287 s each on 16 vCPUs (AMD EPYC, Intel Xeon)."]}